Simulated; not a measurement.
{"formula": "EuOsO4", "space_group": "P-1", "property": "band gap", "method": {"name": "HSE06, without phonons or spin–orbit coupling", "program": "dft", "known_error": "In our one test on a magnet of a 4d or 5d metal HSE06's gap was about 2 eV wider than the measured one, and in 44 magnetic insulators of 3d metals it missed by 0.7 eV on average."}, "notes": ["HSE06's band edges were sought on its k-mesh, at points where the ground state's bands lie at or near their edges, and where its own levels pointed to a narrower gap. So a place that symmetry doesn't fix is usually taken from those bands, and is only rough.", "HSE06 with spin–orbit coupling isn't set up here for magnets.", "Spin–orbit coupling, which is left out, splits a partly filled f shell, and may change this gap markedly.", "Coordinates of k are in the reciprocal axes of the conventional cell.", "The remaining notes are on the crystal's structure and ground state.", "r²SCAN can make the volume of a compound of divalent Eu 5% too small. It also binds trivalent Eu too weakly, by about 0.6 eV for each Eu atom beyond its usual error, in our test against measurement.", "r²SCAN can give a metal moments that are too large, or that the real one lacks, and can choose the wrong order."], "caution": "Some of these results are doubtful; see the notes after them.", "values": {"band_gap_eV": 1.41, "gap_type": "direct", "valence_top_at": "near k = (0.5, −0.28, 0.42)", "conduction_bottom_at": "near k = (0.5, −0.28, 0.42)", "least_direct_gap_eV": 1.41, "band_gap_with_spin_orbit_eV": null}, "structure": {"cell": {"a": 5.448, "b": 7.51, "c": 7.614, "alpha": 78.67, "beta": 86.77, "gamma": 89.87}, "sites": [["Eu", "2i", 0.2037, 0.4036, 0.318], ["Eu", "2i", 0.2601, 0.8979, 0.3685], ["Os", "2i", 0.2458, 0.2952, 0.8308], ["Os", "2i", 0.2814, 0.7982, 0.8335], ["O", "2i", 0.024, 0.8698, 0.6664], ["O", "2i", 0.0547, 0.3253, 0.6177], ["O", "2i", 0.0588, 0.7859, 0.0405], ["O", "2i", 0.1746, 0.5496, 0.8299], ["O", "2i", 0.3565, 0.0507, 0.8258], ["O", "2i", 0.4189, 0.2897, 0.0479], ["O", "2i", 0.465, 0.635, 0.3132], ["O", "2i", 0.4985, 0.1765, 0.3835]], "relaxed_in": "r²SCAN", "starting_structure": "a guess, made by putting other elements into another crystal's structure, and relaxing or resizing it with learned potentials"}, "ground_state": {"method": "r²SCAN", "program": "dft", "energy_above_hull_meV_per_atom": 0, "band_gap_eV": 0.0, "magnetic_order": "ferrimagnetic", "kind_of_order_is_decided_in_this_method": false}, "notes_on_the_results": {"notes": ["Both edges belong to the majority spin.", "The conduction bands are as low at the zone-boundary point k = (0.5, 0.5, 0.5), to within 0.01 eV.", "HSE06 can hold up moments and open a false gap in a compound of a 4d or 5d metal that is really a metal, as many ruthenates and molybdates are.", "The structure was relaxed as a metal's, since r²SCAN leaves it no gap.", "The remaining notes are on the crystal's structure and ground state.", "The crystal's relaxation moved far from the starting structure.", "The crystal's relaxation began in space group P2_1/c with 24 atoms in the primitive cell, and didn't keep that symmetry.", "Its Eu has a moment of about 6 μB, which marks it as trivalent, or nearly so. The real trivalent ion has no moment in its ground state, since its orbital moment, which is left out here, cancels its spin. r²SCAN also puts its one empty majority-spin 4f level at or just above the Fermi level, which closes any real gap or makes it far too narrow.", "The magnetic order is undecided, since the lowest states are too close to rank with confidence.", "r²SCAN puts europium's filled 4f states too high, which often closes a gap, and then makes its magnetic order unreliable. In that functional the crystal's electrons nearly fill whole bands, so the real one may well be a semiconductor.", "The ground state leaves out spin–orbit coupling, which is strong on Os, and can change or remove the moments, and with them the order and any gap.", "A further run with spin–orbit coupling ended with markedly other moments than the ground state's, which may or may not be the coupling's doing."]}, "run_times": {"this_property": ["HSE06 single point with band energies (24 atoms, 48 k-points, bands at 13 k-points, spin-polarised): 4.8 min on 16 vCPUs (Intel Xeon)."]}}